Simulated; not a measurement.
{"formula": "SrVF7", "space_group": "P2_1/m", "property": "spin–orbit splittings at the band edges", "method": {"name": "r²SCAN with spin–orbit coupling", "program": "dft", "known_error": "In our tests on 11 semiconductors with no atom heavier than tellurium, r²SCAN's split-off energies were typically 5% under the measured ones (in Carrier and Wei, arXiv:cond-mat/0403409), while its gaps are usually too narrow, and its spin splittings have had only one test against measurement (Sakano et al., arXiv:1205.3005)."}, "notes": ["The bands, and so the gap, were made self-consistent with spin–orbit coupling, with no atom moved.", "The crystal has an inversion, which with time reversal keeps every level twofold, so no band's spins are split.", "Coordinates of k are in the reciprocal axes of the conventional cell.", "The remaining notes are on the crystal's structure and ground state.", "The gap of a halide in r²SCAN is typically 25 to 35% too narrow, by our tests."], "structure": {"cell": {"a": 4.751, "b": 7.094, "c": 6.562, "beta": 94.73}, "sites": [["Sr", "2e", 0.0328, 0.25, 0.3232], ["V", "2e", 0.458, 0.25, 0.7851], ["F", "2e", 0.1748, 0.25, 0.9499], ["F", "2e", 0.5633, 0.25, 0.51], ["F", "2e", 0.6407, 0.25, 0.0483], ["F", "4f", 0.1886, 0.0777, 0.6483], ["F", "4f", 0.3367, 0.5409, 0.2143]], "relaxed_in": "r²SCAN", "starting_structure": "a guess, made by putting other elements into another crystal's structure, and relaxing or resizing it with learned potentials"}, "values": {"r²SCAN_gap_without_the_coupling_eV": 2.66, "r²SCAN_gap_with_the_coupling_eV": 2.66, "valence_top_at": "Γ", "conduction_bottom_at": "zone-boundary point k = (0, 0, 0.5)", "valence_spin_splitting_meV": 0, "valence_spin_splitting_coefficient_α_eV_Å": 0, "conduction_spin_splitting_meV": 0, "conduction_spin_splitting_coefficient_α_eV_Å": 0}, "ground_state": {"method": "r²SCAN", "program": "dft", "energy_above_hull_meV_per_atom": 60, "magnetic_order": "none"}, "notes_on_the_results": {"notes": ["Without the coupling, neither edge is a threefold level that lies clear of the other bands, so no split-off energy is given."]}, "run_times": {"this_property": ["r²SCAN+SOC single point with band energies (18 atoms, 40 k-points, with a search for the band edges over many further k-points): 19 s on 16 vCPUs (Intel Xeon)."]}}